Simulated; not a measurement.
{"formula": "Sr3PdSi2", "space_group": "P2_1/c", "property": "band gap", "method": {"name": "HSE06, without phonons or spin–orbit coupling, but for the values that name the coupling", "program": "dft", "known_error": "In our tests on nine compounds of Pd, Pt or Ir without moments, none an oxide, fluoride or chloride, HSE06 missed the measured gap by 0.3 eV on average, either way."}, "notes": ["HSE06's band edges were sought on its k-mesh, at points where the ground state's bands lie at or near their edges, and where its own levels pointed to a narrower gap. So a place that symmetry doesn't fix is usually taken from those bands, and is only rough.", "The change that spin–orbit coupling makes to the gap is from HSE06 made self-consistent with it.", "Coordinates of k are in the reciprocal axes of the conventional cell."], "structure": {"cell": {"a": 6.269, "b": 11.07, "c": 10.415, "beta": 107.02}, "sites": [["Sr", "4e", 0.1607, 0.2334, 0.3438], ["Sr", "4e", 0.2284, 0.6103, 0.9746], ["Sr", "4e", 0.3018, 0.5223, 0.613], ["Pd", "4e", 0.3859, 0.704, 0.2828], ["Si", "4e", 0.1715, 0.5134, 0.274], ["Si", "4e", 0.3396, 0.1371, 0.6396]], "relaxed_in": "r²SCAN", "starting_structure": "a calculated one from the Alexandria database"}, "values": {"band_gap_eV": 0.23, "gap_type": "indirect", "valence_top_at": "near k = (0.38, 0, 0.17)", "conduction_bottom_at": "near k = (0.25, 0.24, −0.14)", "least_direct_gap_eV": 0.34, "least_direct_gap_at": "near k = (0.24, 0.31, −0.04)", "band_gap_with_spin_orbit_eV": 0.23, "least_direct_gap_with_spin_orbit_eV": 0.34}, "ground_state": {"method": "r²SCAN", "program": "dft", "energy_above_hull_meV_per_atom": 78, "band_gap_eV": 0.08, "magnetic_order": "none"}, "run_times": {"this_property": ["HSE06 single point with band energies, 3 runs (24 atoms, 20 k-points): from 73 s (bands at 12 k-points) to 80 s (bands at 17 k-points) on 32 vCPUs (Intel Xeon), summing to 3.8 min.", "HSE06 single point with band energies, 3 runs (24 atoms, 6 k-points): from 37 s (bands at 15 k-points) to 60 s (bands at 14 k-points) on 16 vCPUs (AMD EPYC), summing to 2.4 min.", "r²SCAN+SOC single point with band energies (24 atoms, 20 k-points, with a search for the band edges over many further k-points): 27 s on 16 vCPUs (AMD EPYC).", "HSE06+SOC single point with band energies, 3 runs (24 atoms, 6 k-points): from 91 s (bands at 3 k-points) to 3.8 min (bands at 15 k-points) on 32 vCPUs (AMD EPYC), summing to 8.9 min.", "Together these used 7.5 vCPU-hours."]}}